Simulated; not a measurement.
{"formula": "LiCmOSe", "space_group": "P4/nmm", "property": "band gap", "method": {"name": "HSE06, without phonons or spin–orbit coupling, but for the values that name the coupling", "program": "dft", "known_error": "We have no test on such magnets, and in our tests on four magnetic dioxides of actinides HSE06 missed the measured gap by 0.3 eV on average."}, "notes": ["That is with the moments along c, and is only an estimate, since a magnet's band edges may be other states in the two methods.", "Coordinates of k are in the reciprocal axes of the conventional cell.", "The remaining notes are on the crystal's structure and ground state.", "Nearly all the compounds of Cm from which the hull is built are copies of like elements' compounds, so a missing competing phase is likelier than usual.", "r²SCAN can choose the wrong magnetic order, or give one to a crystal that really has none."], "structure": {"origin_choice": 2, "cell": {"a": 3.977, "c": 8.987}, "sites": [["Li", "2a", 0.75, 0.25, 0], ["Cm", "2c", 0.25, 0.25, 0.3679], ["O", "2b", 0.75, 0.25, 0.5], ["Se", "2c", 0.25, 0.25, 0.8247]], "relaxed_in": "r²SCAN", "starting_structure": "a guess, made by putting other elements into another crystal's structure, with its cell estimated from like compounds, by learned potentials and a fit to DFT's volumes"}, "values": {"band_gap_eV": 3.38, "gap_type": "direct", "valence_top_at": "Γ", "conduction_bottom_at": "Γ", "least_direct_gap_eV": 3.38, "band_gap_with_spin_orbit_eV": 3.2}, "ground_state": {"method": "r²SCAN", "program": "dft", "energy_above_hull_meV_per_atom": 0, "band_gap_eV": 3.0, "band_gap_with_spin_orbit_eV": 2.81, "magnetic_order": "antiferromagnetic"}, "notes_on_the_results": {"notes": ["The valence bands are as high at a point near k = (0.21, 0, 0), to within 0.01 eV.", "The gap with spin–orbit coupling is HSE06's, less the 0.18 eV that the coupling takes from the gap in r²SCAN on this structure."]}, "run_times": {"this_property": ["HSE06 single point with band energies (8 atoms, 64 k-points, bands at 4 k-points, spin-polarised): 51 s on 16 vCPUs (AMD EPYC).", "PBEsol+U single point (8 atoms, 16 k-points, spin-polarised): 7 s on 4 vCPUs (Intel Xeon).", "HSE06 single point (8 atoms, 64 k-points, spin-polarised): 23 s on 16 vCPUs (AMD EPYC).", "Together these used 20 vCPU-minutes."]}}